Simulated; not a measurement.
{"formula": "SrMg2Sb2", "space_group": "P-3m1", "property": "point defect", "of": {"defect": "interstitial Sb"}, "method": {"name": "HSE06 supercell at one k-point, with the atoms held where r²SCAN+rVV10 left them after a search in PBEsol, and corrected for its size", "program": "VASP 6.6.1, with our DFT code for the band gap and the permittivities, and pydefect 0.10.1 for the correction"}, "notes": ["Charges from +3 to −3 were calculated, in a supercell of 50 atoms whose images lie 11.3 Å apart. There, at one mean-value k-point, away from Γ, VASP relaxed 25 defect structures with PBEsol, and then, with r²SCAN+rVV10, the best at each charge that the defect held. A relaxation stops, often at its first step in the second functional, once it is predicted to gain under 4 meV more in the first or 8 meV in the second, and that gain is counted. One that runs out of steps may have up to 50 meV left. The size correction (after Kumagai and Oba) uses a static permittivity of 13.2 to 14.6 by axis.", "Each charge's spin was chosen at a k-point that splits degenerate levels, and in PBEsol unless another came close there, so a higher one may be the true one. Only its likeliest places were calculated, so a lower one may have been missed. Only the nearest neighbours are listed, so longer bonds may be left out.", "The remaining notes are on the crystal's structure and ground state.", "The gap in r²SCAN+rVV10 is typically 20 to 30% too narrow, by our tests.", "With spin–orbit coupling a gap in r²SCAN+rVV10 is usually too narrow, so it needn't be nearer the real one than the gap without."], "caution": "Some of these results are doubtful; see the notes after them.", "structure": {"cell": {"a": 4.708, "c": 7.821}, "sites": [["Sr", "1a", 0, 0, 0], ["Mg", "2d", "1/3", "2/3", 0.3723], ["Sb", "2d", "1/3", "2/3", 0.7429]], "relaxed_in": "r²SCAN+rVV10", "starting_structure": "a measured one from the Crystallography Open Database"}, "values": {"host_band_gap_eV": 1.5, "stable_charges": [3, 2, 1, -1], "further_charges_may_be_stable": true, "transition_levels": [{"charges": "+3/+2", "above_valence_band_eV": 0.27, "below_conduction_band_eV": 1.23}, {"charges": "+2/+1", "above_valence_band_eV": 0.42, "below_conduction_band_eV": 1.08}, {"charges": "+1/-1", "above_valence_band_eV": 0.89, "below_conduction_band_eV": 0.61}]}, "ground_state": {"method": "r²SCAN+rVV10", "program": "our DFT code", "energy_above_hull_meV_per_atom": 0, "magnetic_order": "none"}, "notes_on_the_results": {"notes": ["VASP then ran HSE06 on six of the defect's structures and on the perfect cell, with the atoms held. Those are the states that were stable in r²SCAN or might become so, and the hybrid hasn't tested any other charge. The valence-band top is the perfect cell's highest level, moved by r²SCAN's step from its k-point to the true top, and the gap of 1.5 eV is HSE06's by our DFT code. These values leave out spin–orbit coupling, which narrows the ground state's gap by 0.21 eV.", "As the Fermi level rises through the gap, the defect's charge goes from +3 to +2, then +1, then −1. (+3/+2) lies 0.27 eV above the valence-band top and 1.23 eV below the conduction-band bottom. (+2/+1) lies 0.42 eV above the valence-band top and 1.08 eV below the conduction-band bottom. (+1/−1) lies 0.89 eV above the valence-band top and 0.61 eV below the conduction-band bottom. It takes more than one electron at once, but there the charge 0 lies 0.05 eV higher, so near that a negative U isn't shown.", "Counting from the valence-band top, the study from r²SCAN+rVV10's energies, in the same gap, has (+3/+2) at 0.23 eV; (+2/+1) at 0.47 eV; (+1/0) at 0.87 eV; (0/−1) at 0.89 eV.", "At a charge of −1, it has 3 Mg at 2.64 to 2.93 Å, 1 Sb at 2.80 Å and 1 Sr at 3.05 Å, and one Mg atom has moved 0.8 Å away from it. At a charge of +1, it has 6 Mg at 3.02 to 3.07 Å, 6 Sb at 3.20 to 3.63 Å and 2 Sr at 3.88 Å. At a charge of +2, with one unpaired electron and 81% of the atoms' spin on three Sb, it has 6 Mg at 3.07 to 3.10 Å, 6 Sb at 3.21 to 3.48 Å and 2 Sr at 3.91 Å. At a charge of +3, it has 6 Mg at 3.13 Å, 6 Sb at 3.23 to 3.26 Å and 2 Sr at 3.97 Å.", "That near the valence-band top, and at so high a charge, (+3/+2) may not lie in the gap at all, given the error of the correction for the cell's size. The search stops at a charge of +3, though the defect has more electrons to lose. So a level may be missing where the Fermi level is low. Not every starting structure settled in the search for a distortion that traps an electron at a charge of +1, so a lower state at a charge of 0 may have been missed.", "In r²SCAN another spin lay about as low at a charge of +1 and 0. The hybrid wasn't run with that spin, so such a charge may be more stable than it seems here.", "The charge +2 is stable by only 0.07 eV, which is within this method's error, so it may not be stable at all."], "on_the_method": {"known_error": "This sort of defect wasn't checked systematically, but donors' levels deeper than 0.1 eV were 0.3 eV from measured ones on average, and anion vacancies' 0.5 eV."}}, "run_times": {"this_property": ["Our DFT code, r²SCAN single point, 2 runs (5 atoms): 5 s (75 k-points) and 7 s (288 k-points) on 4 vCPUs (AMD EPYC).", "Our DFT code, r²SCAN single point with band energies, 2 runs (5 atoms, 75 k-points): 6 s (bands at 22 k-points) and 9 s (bands at 68 k-points) on 4 vCPUs (AMD EPYC).", "Our DFT code, HSE06 single point with band energies (5 atoms, 144 k-points, bands at 1 k-point): 16 s on 16 vCPUs (AMD EPYC).", "Our DFT code, r²SCAN single point with band energies (5 atoms, 144 k-points, bands at 4 k-points): 3 s on 4 vCPUs (AMD EPYC).", "Our DFT code, r²SCAN DFPT Γ-point phonons, permittivity and Born charges with their ground state (5 atoms, 144 k-points, 405-point k-mesh for the density and further k-points of its own for the field's response): 48 s on 16 vCPUs (Intel Xeon).", "pydefect, finite-size charge corrections, 42 runs: 2 to 5 s each on 4 vCPUs (AMD EPYC), summing to 95 s.", "Its runs, timed or not, include those on the perfect crystal, and the semilocal search for the defect's structures."]}}